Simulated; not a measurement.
{"material": "amorphous Y₀.₇Nb₀.₃O₁.₈ on 4H-SiC", "family": "amorphous insulators on GaN and silicon carbide", "design": {"channel": "4H-SiC", "host": "Y", "guest": "Nb", "share": 0.3, "nitrogen": 0}, "what": "one cell of amorphous Y₀.₇Nb₀.₃O₁.₈", "formula": "Nb11Y25O65", "method": "Quenched from the melt with the learned potential PET-MAD, which also gave the vibrations, and relaxed with its cell in r²SCAN (our DFT code). The gap with vibrations is from one snapshot, so its difference from the gap at rest is noisy. A gap is at Γ. It passes over one filled level for every 20 anions, and up to as many empty ones that are spread over fewer than ten atoms. The optical permittivity is from r²SCAN in VASP.", "check_against_measurements": {"summary": "Barriers for holes were compared with 18 photoemission values from three groups, mostly of simple oxides on GaN. A change of insulator within one group's values was 0.63 eV off, against 1.03 eV for predicting no change, but among the metal oxides alone it was hardly better than predicting no change. Barriers for electrons failed the same check (1.6 eV off, no better than no change), and oxynitrides, the interface's own dipole and the other properties are unchecked.", "properties": {"barrier for holes": {"bar": "missed, with an error in a change of 0.63 eV, where 0.5 was allowed and predicting no change gives 1.03", "least_change_taken_as_resolved": "0.65 eV"}}, "failed": {"barrier for electrons": "an error in a change of 1.63 eV, against a bar of 0.50 and 1.60 for predicting no change"}}, "known_limit": "Against 12 measured cases on GaN and SiC, ten of this method's conduction edges were within about 0.8 eV, as often high as low. MgO's was about 3 eV too low, and that of an oxide of Al and Ti 1.5 eV too high. So a change in the barrier for electrons between insulators was no better than predicting none.", "caveats": ["By our own rule, a cell is partly crystallised if its cations' strongest Bragg peak is over half a perfect crystal's. Glassy ones have 0.15 to 0.4 of it, and some lie between.", "The hybrid's gaps of these glasses can miss those of real films by about 2 eV either way. Silica's is 9.9 eV against a measured 8.9 (Afanas'ev and Stesmans, 2000), and MgO's barriers on GaN are 2.3 eV for holes and 0.1 for electrons, against a measured 1.2 and 2.8 (Supardan and colleagues, 2019)."], "quench_ps": 13.8, "partly_crystallised": false, "density_g_cm3": 5.092, "optical_permittivity_zz": 4.227, "gap_ev": {"r2scan": 3.554, "hse06": 4.624, "dielectric_dependent_pbe0": 5.269, "dielectric_dependent_pbe0_with_vibrations": 5.176}, "cations": {"Nb": {"anions_around": 5.727, "median_bond_angstrom": 1.98}, "Y": {"anions_around": 6.84, "median_bond_angstrom": 2.308}}, "largest_force_left_ev_angstrom": 0.052, "structure_from_learned_potential": {"lattice_angstrom": [[11.204, 0.0, 0.0], [0.0, 11.204, 0.0], [0.0, 0.0, 11.204]], "sites_fractional": [["Nb", 0.5036, 0.1189, 0.6397], ["Y", 0.1867, 0.6021, 0.3073], ["Y", 0.4499, 0.3461, 0.9046], ["O", 0.5537, 0.747, 0.8195], ["Y", 0.9404, 0.0717, 0.2699], ["O", 0.9367, 0.2548, 0.2016], ["O", 0.0557, 0.821, 0.9855], ["Y", 0.4046, 0.3748, 0.5103], ["O", 0.2328, 0.9685, 0.5481], ["O", 0.3554, 0.2001, 0.6106], ["O", 0.3272, 0.9137, 0.3509], ["Nb", 0.6545, 0.6056, 0.1927], ["O", 0.0832, 0.5959, 0.8435], ["O", 0.6944, 0.7965, 0.5833], ["O", 0.6642, 0.4921, 0.0723], ["Y", 0.3261, 0.596, 0.0437], ["O", 0.5558, 0.3168, 0.2387], ["Y", 0.6788, 0.3842, 0.6681], ["Nb", 0.9391, 0.5703, 0.7264], ["Nb", 0.9319, 0.4859, 0.4555], ["O", 0.5802, 0.485, 0.8189], ["Y", 0.9555, 0.2201, 0.8523], ["O", 0.1444, 0.5309, 0.1128], ["O", 0.3953, 0.1673, 0.1222], ["O", 0.8574, 0.6299, 0.3834], ["O", 0.0215, 0.0736, 0.9869], ["O", 0.1495, 0.0344, 0.1988], ["Y", 0.2083, 0.1602, 0.034], ["Nb", 0.5438, 0.0764, 0.1078], ["O", 0.0771, 0.3135, 0.9914], ["Y", 0.9119, 0.1686, 0.5635], ["Y", 0.6518, 0.6408, 0.4871], ["Nb", 0.3104, 0.8202, 0.5043], ["O", 0.5776, 0.2699, 0.5397], ["O", 0.3112, 0.7618, 0.6705], ["O", 0.0386, 0.4608, 0.3268], ["Nb", 0.0484, 0.3727, 0.1474], ["Nb", 0.6834, 0.1495, 0.8643], ["O", 0.3008, 0.759, 0.9409], ["Y", 0.2258, 0.8804, 0.0964], ["O", 0.9757, 0.4101, 0.7668], ["O", 0.6372, 0.5196, 0.3275], ["Y", 0.0311, 0.8921, 0.554], ["O", 0.2937, 0.7212, 0.1984], ["O", 0.6417, 0.0371, 0.7303], ["O", 0.0467, 0.0843, 0.435], ["O", 0.6771, 0.7658, 0.31], ["Y", 0.7616, 0.8845, 0.7408], ["Y", 0.9795, 0.6228, 0.0176], ["O", 0.8612, 0.9771, 0.5984], ["O", 0.7933, 0.2247, 0.7199], ["O", 0.8411, 0.5867, 0.8617], ["O", 0.5573, 0.0049, 0.2687], ["O", 0.5503, 0.0347, 0.5031], ["Y", 0.7451, 0.3158, 0.1174], ["O", 0.5232, 0.6761, 0.1172], ["O", 0.0702, 0.2026, 0.6942], ["Y", 0.7179, 0.9326, 0.4524], ["Y", 0.6083, 0.1769, 0.3661], ["O", 0.1724, 0.741, 0.4552], ["O", 0.2591, 0.999, 0.9287], ["O", 0.8223, 0.8131, 0.9161], ["O", 0.8554, 0.3443, 0.4805], ["O", 0.3833, 0.2214, 0.3675], ["O", 0.7901, 0.2651, 0.9412], ["O", 0.5403, 0.5117, 0.579], ["O", 0.4551, 0.741, 0.4535], ["Y", 0.1802, 0.4081, 0.7745], ["O", 0.4024, 0.4187, 0.0822], ["Nb", 0.8779, 0.7585, 0.2665], ["Nb", 0.923, 0.9333, 0.9857], ["O", 0.3332, 0.5079, 0.8671], ["Y", 0.2255, 0.0843, 0.7334], ["O", 0.5813, 0.2242, 0.996], ["Y", 0.1542, 0.7788, 0.8045], ["O", 0.7913, 0.1115, 0.4029], ["O", 0.2788, 0.2521, 0.8616], ["O", 0.9101, 0.461, 0.1018], ["Y", 0.4405, 0.8956, 0.8882], ["O", 0.5592, 0.2395, 0.7696], ["O", 0.88, 0.9168, 0.1476], ["Y", 0.4727, 0.8259, 0.2601], ["O", 0.2033, 0.2918, 0.1984], ["O", 0.7997, 0.6805, 0.1256], ["O", 0.4334, 0.9282, 0.0912], ["O", 0.0258, 0.714, 0.217], ["O", 0.6023, 0.0092, 0.9569], ["O", 0.2981, 0.4683, 0.6349], ["O", 0.3389, 0.4613, 0.3296], ["Nb", 0.3862, 0.3301, 0.227], ["O", 0.9783, 0.7325, 0.6773], ["O", 0.8043, 0.5407, 0.6085], ["Y", 0.6647, 0.6296, 0.9185], ["O", 0.8308, 0.0398, 0.8707], ["O", 0.0418, 0.5179, 0.5698], ["O", 0.7003, 0.1331, 0.1681], ["Y", 0.2373, 0.0826, 0.3726], ["O", 0.4116, 0.0071, 0.7282], ["O", 0.903, 0.882, 0.376], ["Y", 0.4283, 0.6001, 0.7201], ["O", 0.0875, 0.9415, 0.7329]]}, "structure_after_r2scan": {"lattice_angstrom": [[10.94, -0.269, -0.089], [-0.269, 11.309, 0.207], [-0.089, 0.207, 11.304]], "sites_fractional": [["Nb", 0.4964, 0.1186, 0.646], ["Y", 0.195, 0.598, 0.305], ["Y", 0.4563, 0.3573, 0.9045], ["O", 0.5621, 0.7594, 0.8185], ["Y", 0.9286, 0.0715, 0.2681], ["O", 0.9319, 0.2558, 0.2072], ["O", 0.0553, 0.8214, 0.9793], ["Y", 0.4045, 0.3734, 0.5122], ["O", 0.2268, 0.9583, 0.5321], ["O", 0.3501, 0.2022, 0.6189], ["O", 0.3218, 0.907, 0.337], ["Nb", 0.6514, 0.6031, 0.1879], ["O", 0.0926, 0.5969, 0.8459], ["O", 0.6861, 0.79, 0.5799], ["O", 0.6591, 0.4922, 0.0703], ["Y", 0.3288, 0.5989, 0.0357], ["O", 0.5627, 0.3116, 0.2372], ["Y", 0.6857, 0.3833, 0.6711], ["Nb", 0.9461, 0.572, 0.7285], ["Nb", 0.9388, 0.4859, 0.4604], ["O", 0.5909, 0.492, 0.8139], ["Y", 0.9527, 0.2221, 0.8499], ["O", 0.1469, 0.5305, 0.1149], ["O", 0.3924, 0.1583, 0.1445], ["O", 0.8645, 0.6266, 0.3799], ["O", 0.0328, 0.0713, 0.9645], ["O", 0.1386, 0.0308, 0.1933], ["Y", 0.209, 0.1629, 0.0394], ["Nb", 0.5436, 0.0757, 0.1219], ["O", 0.0733, 0.3118, 0.9994], ["Y", 0.9091, 0.1674, 0.5614], ["Y", 0.6651, 0.6345, 0.481], ["Nb", 0.3048, 0.8153, 0.4958], ["O", 0.5772, 0.2671, 0.546], ["O", 0.3105, 0.7561, 0.6619], ["O", 0.0415, 0.4572, 0.3325], ["Nb", 0.0502, 0.3708, 0.149], ["Nb", 0.677, 0.1507, 0.8739], ["O", 0.3031, 0.7681, 0.9415], ["Y", 0.2257, 0.8812, 0.0985], ["O", 0.9705, 0.4115, 0.7733], ["O", 0.6238, 0.5201, 0.3243], ["Y", 0.0239, 0.8983, 0.5539], ["O", 0.3001, 0.7166, 0.1909], ["O", 0.6162, 0.031, 0.752], ["O", 0.0423, 0.086, 0.4326], ["O", 0.6813, 0.7591, 0.3011], ["Y", 0.7372, 0.8875, 0.739], ["Y", 0.9853, 0.6231, 0.0189], ["O", 0.8504, 0.9773, 0.5985], ["O", 0.7876, 0.2183, 0.7202], ["O", 0.8483, 0.5927, 0.8605], ["O", 0.5625, 0.9994, 0.2839], ["O", 0.548, 0.0341, 0.5174], ["Y", 0.7444, 0.3179, 0.116], ["O", 0.5239, 0.6767, 0.1069], ["O", 0.0671, 0.2119, 0.6925], ["Y", 0.7061, 0.9291, 0.4456], ["Y", 0.6045, 0.1795, 0.3776], ["O", 0.1691, 0.7268, 0.4471], ["O", 0.2715, 0.0101, 0.9407], ["O", 0.8175, 0.8148, 0.9057], ["O", 0.8486, 0.3472, 0.4872], ["O", 0.3853, 0.2211, 0.3748], ["O", 0.7893, 0.2674, 0.9415], ["O", 0.5482, 0.5074, 0.5763], ["O", 0.4519, 0.7393, 0.4492], ["Y", 0.1822, 0.4142, 0.7687], ["O", 0.3943, 0.4135, 0.0809], ["Nb", 0.8823, 0.7604, 0.2617], ["Nb", 0.9241, 0.933, 0.9768], ["O", 0.3436, 0.5177, 0.8612], ["Y", 0.2188, 0.0958, 0.7486], ["O", 0.5741, 0.2239, 0.0021], ["Y", 0.1611, 0.7827, 0.7977], ["O", 0.7862, 0.1098, 0.4046], ["O", 0.2758, 0.2621, 0.8649], ["O", 0.9102, 0.4593, 0.1024], ["Y", 0.4477, 0.9057, 0.8903], ["O", 0.5548, 0.2403, 0.7756], ["O", 0.8832, 0.915, 0.1385], ["Y", 0.4726, 0.8161, 0.2589], ["O", 0.202, 0.2862, 0.2054], ["O", 0.8051, 0.6794, 0.1215], ["O", 0.4398, 0.9269, 0.0976], ["O", 0.0335, 0.7211, 0.2141], ["O", 0.6075, 0.0142, 0.9745], ["O", 0.3053, 0.47, 0.6321], ["O", 0.3453, 0.4565, 0.3279], ["Nb", 0.3884, 0.3291, 0.23], ["O", 0.9963, 0.7285, 0.6689], ["O", 0.8119, 0.5436, 0.6061], ["Y", 0.6724, 0.6379, 0.9184], ["O", 0.8233, 0.043, 0.8739], ["O", 0.0506, 0.5112, 0.5783], ["O", 0.7086, 0.1298, 0.1699], ["Y", 0.235, 0.0758, 0.3624], ["O", 0.39, 0.0026, 0.7261], ["O", 0.8971, 0.8816, 0.3723], ["Y", 0.4395, 0.6063, 0.7076], ["O", 0.0873, 0.9449, 0.7312]]}, "run_times": ["r²SCAN and HSE06 on the channel's crystal in our DFT code (8 atoms): 8 s on 16 vCPUs (Intel Xeon).", "melt, quench and vibrations of the glass with PET-MAD, 6 runs (101 atoms): 1,978 to 2,831 s each on 4 vCPUs (AMD EPYC).", "r²SCAN relaxation of the glass in our DFT code, 6 runs (101 atoms): 98 to 548 s each on 16 vCPUs (AMD EPYC, Intel Xeon).", "levels of the glass in our DFT code, once with HSE06 and twice with dielectric-dependent PBE0, 6 runs (101 atoms): 215 to 420 s each on 16 vCPUs (AMD EPYC, Intel Xeon).", "melt and quench of the insulator on the channel with PET-MAD, 10 runs (275 atoms): 1,303 to 2,645 s each on 16 vCPUs (AMD EPYC).", "r²SCAN relaxation of the stack in our DFT code, 10 runs (371 atoms): 199 to 334 s each on 16 vCPUs (AMD EPYC, Intel Xeon)."]}